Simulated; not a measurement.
{"formula": "Li2(BH4)(NH2)", "space_group": "R-3", "property": "electric field gradients and quadrupole couplings", "method": {"name": "r²SCAN", "program": "dft", "known_error": "In our tests on 74 crystals, 83 quadrupole couplings of various elements lay typically 10% from the measured ones, and within 25% four times in five, though small ones can be far off."}, "notes": ["The gradients are for atoms at rest. Vzz is the tensor's principal value of largest size. A coupling is the size of eQVzz/h, for the isotope's tabulated quadrupole moment Q (Stone, IAEA, INDC(NDS)-0833, 2021). A site's number counts its element's sites in the structure's order.", "Our tests had no ²H, and no ¹⁴N in a molecule. Where water or a CH₃, NH₃ or NH₄ group turns, a measured coupling is an average, and can be far smaller.", "The remaining notes are on the crystal's structure and ground state.", "The gap in r²SCAN is typically 20 to 30% too narrow, by our tests."], "caution": "Some of these results are doubtful; see the notes after them.", "structure": {"cell": {"a": 14.282, "c": 8.998}, "sites": [["Li", "18f", 0.0316, 0.1483, 0.0831], ["Li", "18f", 0.0455, 0.6045, 0.8872], ["B", "18f", 0.0094, 0.4198, 0.844], ["N", "18f", 0.0292, 0.1566, 0.8537], ["H", "18f", 0.0082, 0.7249, 0.8898], ["H", "18f", 0.0096, 0.5253, 0.2412], ["H", "18f", 0.0141, 0.7568, 0.4412], ["H", "18f", 0.0366, 0.1309, 0.7508], ["H", "18f", 0.0679, 0.4745, 0.946], ["H", "18f", 0.0892, 0.2357, 0.8526]], "relaxed_in": "r²SCAN", "starting_structure": "a calculated one from the Materials Project"}, "values": {"sites": {"Li1": {"Vzz_1e21_V_per_m2": -0.175, "asymmetry": 0.95, "isotope": "7Li", "quadrupole_coupling_size_MHz": 0.169, "highest_NQR_line_MHz": 0.097}, "Li2": {"Vzz_1e21_V_per_m2": -0.2, "asymmetry": 0.32, "isotope": "7Li", "quadrupole_coupling_size_MHz": 0.195, "highest_NQR_line_MHz": 0.099}, "B": {"Vzz_1e21_V_per_m2": 0.117, "asymmetry": 0.13, "Vzz_axis": "at 58° to the line to its nearest atom, an H", "isotope": "11B", "quadrupole_coupling_size_MHz": 0.115, "highest_NQR_line_MHz": 0.058}, "N": {"Vzz_1e21_V_per_m2": -7.26, "asymmetry": 0.85, "isotope": "14N", "quadrupole_coupling_size_MHz": 3.59, "highest_NQR_line_MHz": 3.45}, "H1": {"Vzz_1e21_V_per_m2": 1.77, "asymmetry": 0.17, "isotope": "2H", "quadrupole_coupling_size_MHz": 0.123, "highest_NQR_line_MHz": 0.097}, "H2": {"Vzz_1e21_V_per_m2": 1.78, "asymmetry": 0.1, "isotope": "2H", "quadrupole_coupling_size_MHz": 0.123, "highest_NQR_line_MHz": 0.095}, "H3": {"Vzz_1e21_V_per_m2": 1.77, "asymmetry": 0.13, "isotope": "2H", "quadrupole_coupling_size_MHz": 0.122, "highest_NQR_line_MHz": 0.095}, "H4": {"Vzz_1e21_V_per_m2": 3.79, "asymmetry": 0.1, "isotope": "2H", "quadrupole_coupling_size_MHz": 0.262, "highest_NQR_line_MHz": 0.203}, "H5": {"Vzz_1e21_V_per_m2": 1.7, "asymmetry": 0.08, "isotope": "2H", "quadrupole_coupling_size_MHz": 0.117, "highest_NQR_line_MHz": 0.09}, "H6": {"Vzz_1e21_V_per_m2": 3.74, "asymmetry": 0.09, "isotope": "2H", "quadrupole_coupling_size_MHz": 0.258, "highest_NQR_line_MHz": 0.2}}}, "ground_state": {"method": "r²SCAN", "program": "dft", "energy_above_hull_meV_per_atom": 17, "magnetic_order": "none"}, "notes_on_the_results": {"notes": ["Among the atoms of B, Vzz lies along 3 different directions.", "By Löwdin's projections, B's p orbital along the axis of Vzz holds 0.96 electrons, and the two across it 0.98 each on average. These counts move charge from anions to cations, so they compare only between sites with like neighbours, and to about 0.03 electron. In our tests an imbalance of under 0.2 electron followed the gradient poorly.", "Where the asymmetry is near 1, Vzz's sign and axis say little."]}, "run_times": {"this_property": ["r²SCAN single point with electric field gradients (60 atoms, 80 k-points): 8 s on 16 vCPUs (AMD EPYC).", "r²SCAN single point (60 atoms, 80 k-points): 14 s on 16 vCPUs (AMD EPYC).", "Together these used 5.9 vCPU-minutes."]}}